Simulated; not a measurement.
{"what": "Modifying a surface, as before an etch: added HCl, on α-quartz SiO₂(10-10) with 7.6 vicinal silanols per nm²", "coverage": "6 HCl molecules in the cell, which is 4.6 per nm², or 6/5 for each (1×1) cell of the unreconstructed face", "series": "The coverage changes, through 1, 2, 4, 6 and 8 in the cell.", "method": "Plane-wave PAW DFT in our DFT code, with a smooth cutoff centred on 570 eV, a Γ-centred 2×2 mesh, a dipole correction, and Gaussian smearing of 0.02 eV, extrapolated to zero. Slabs and gases were relaxed in r²SCAN+rVV10. RPBE, rev-vdW-DF2 and HSE06 are single points on the r²SCAN+rVV10 structures and lattice, and of those only rev-vdW-DF2 has dispersion. The cell keeps the untreated lattice, so a modified layer can be strained. Energies have no zero-point, thermal or spin–orbit terms, and none is a barrier. Each slab's energy had a search for lower electronic states, spin-polarised ones included (a lighter one in HSE06). Each gas is the lowest of a few shapes, in each functional's own lowest spin, which needn't be the measured ground state.", "starting_surface": "H₂₀O₇₀Si₃₀, over 130.8 Å². The slab was cut from the bulk crystal, with six planes of Si. Its lowest layers are held at the bulk's places, and their cut bonds are capped with OH. Its top was annealed with the learned potential PET-MAD-S 1.6, and r²SCAN+rVV10 then chose among several forms.", "search": "Basin hopping with short anneals, on the learned potentials PET-MAD-XS and PET-MAD-S (1.6), which have no spin, tried 7,939 structures, with the added atoms on the surface, in its bonds and beneath it. The lowest structures with other added elements were also tried here, first on a learned potential. The surface's own atoms could move, but none was added or lost. A structure didn't count if a molecule had come off (but for a hydride that hydrogen bonds hold), if two like added atoms had bonded, if one lay among the held atoms, or if it stood over 6 Å above the starting top. DFT calculated 16 of them and relaxed 14, with PET-MAD-S choosing the optimiser's steps. The lowest in this cell needn't be the real surface's form, nor one that it can reach.", "known_errors": "This surface's values haven't been checked against measurements. On elemental metals, r²SCAN+rVV10 overbound 14 measured adatoms by a mean 12% of their bonds (0.41 eV), and RPBE erred by 5%. Against nine measured enthalpies of reactions among main-group gases, the bare electronic energies were off by a mean 2% (0.16 eV) in r²SCAN+rVV10, 8% in RPBE, 5% in rev-vdW-DF2 and 2% in HSE06. Against four of tungsten's fluorides, which also lack spin–orbit coupling, r²SCAN+rVV10 overbound by a mean 7% (0.9 eV). Removal energies haven't been checked against measurements, and aren't etch rates. They can jump by several eV between coverages, with how well the hole heals. Of about 1,600 whose remaining atoms another calculation also reached, a fifth were over 10% lower with the rest in its lowest known form. RPBE's removal energies can be far below the others'. In one test each on Si, TiN and HfO₂, relaxing the slabs in RPBE at its own volume raised them by 1, 5 and 19% (up to 0.65 eV), which closed under a fifth of that difference. A second search, twice as hard and from another seed, ended over 0.05 eV a cell above or below the first in 3 of 78 plain overlayers, and in 33 of 76 rebuilt layers. Those 33 differed by a median 3% of the mean reaction energy (0.04 eV), and four by over 10%. On the same structures and one k-point, VASP differed from our DFT code by a mean 0.7% in both 173 reaction energies (0.01 eV) and 100 removal energies (0.03 eV).", "lowest_structure_in_r²SCAN+rVV10": "The added atoms lie on the surface, and break none of its back bonds. Still whole: 6 of the 6 HCl.", "reaction_energies_eV (negative is downhill)": [{"reaction": "HCl(g) → HCl(surface, split or whole)", "mean_from_the_starting_surface": {"r²SCAN+rVV10": -0.45, "RPBE": -0.02, "rev-vdW-DF2": -0.4, "HSE06": -0.21}, "methods_on_its_sign": "too near zero to tell", "mean_from_4_to_6_in_the_cell": {"r²SCAN+rVV10": -0.43, "RPBE": -0.08, "rev-vdW-DF2": -0.4, "HSE06": -0.22}}], "taking_off_an_atom": {"about": "The energy to take one atom of the surface into the gas, alone or with ligands from within 5 Å. PET-MAD-S ranked up to 12 unlike atoms that have enough within that reach, mostly with only their own and the nearest others, and DFT relaxed what the easiest of those left behind. That had no further search, so each value is an upper bound on its reaction's energy in this cell. A lone atom was taken from a modified site. Bonds and moves are net changes, since a like atom can drop into the hole. Only these products were tried.", "from_this_surface": [{"leaves_as": "H₂O(g)", "its_unpaired_electrons_in_r²SCAN+rVV10": 0, "energy_eV": {"r²SCAN+rVV10": 1.04, "RPBE": 0.75, "rev-vdW-DF2": 1.0, "HSE06": 0.89}, "methods_on_the_sign": "they agree", "bonds_cut": {"Si–O": 1, "Cl–H": 1}, "net_bonds_gained_by_the_rest": {"Si–Cl": 1}, "its_ligands": "It had 1 of its 2 ligands, and took 1 from other atoms.", "atoms_tried": 12, "largest_move_of_the_rest_Å": 2.8}]}, "the_modified_layer": {"about": "All in r²SCAN+rVV10, as means over each group. For the surface's own atoms, two numbers are the values before and after the modification. Bonds are judged by distance. A back bond joins two of the starting surface's atoms, other than H and terminal groups, and counts as broken once it's 25% longer or another atom has gone into it. ICOHP (more negative for a stronger covalent bond, and not a bond energy) and the bond order ICOBI come from our DFT code's own, still provisional projection, and compare only between bonds of the same elements. Bader's charges are left out where their basins are in doubt. Löwdin's depend on the projection, and show only trends.", "added_atoms": [{"atoms": "6 Cl, bonded to 1 H", "height_over_those_Å": 0.79, "Bader_charge_e": -0.43, "Löwdin_charge_e": -0.23, "Cl–H": {"length_Å": 1.326, "ICOHP_eV": -7.45, "ICOBI": 0.81}}, {"atoms": "6 H, bonded to 1 Cl", "height_over_those_Å": -0.79, "Bader_charge_e": 0.41, "Löwdin_charge_e": 0.26, "H–Cl": {"length_Å": 1.326, "ICOHP_eV": -7.45, "ICOBI": 0.81}}], "lowest_and_highest_added_atom_over_the_starting_top_Å": [0.88, 2.33], "mean_distance_to_the_nearest_like_added_atom_Å": {"H": 3.86, "Cl": 3.9}, "broken_back_bonds_in_the_cell": 0, "held_by_hydrogen_bonds_alone": {"HCl": 6}}, "levels_eV": {"about": "The edges are the highest filled and lowest empty levels on the mesh, from the vacuum over the top face. The whole slab's are often states of its untreated back, so the upper half's take only levels with a third or more of their weight above about the starting slab's middle, and can jump by 1 eV or more as a level crosses that share. They are a thin slab's, which may be surface states, and aren't the bulk's ionisation energy or electron affinity.", "edges": {"r²SCAN+rVV10": {"before": {"whole_slab": [-8.49, -2.05], "upper_half": [-8.49, -2.05]}, "after": {"whole_slab": [-8.48, -2.31], "upper_half": [-8.48, -1.76]}}, "HSE06": {"before": {"whole_slab": [-9.4, -1.85], "upper_half": [-9.4, -1.43]}, "after": {"whole_slab": [-9.16, -2.13], "upper_half": [-9.16, -1.59]}}}, "rise_of_the_vacuum_level_over_the_held_atoms'_potential": {"r²SCAN+rVV10": 0.31, "RPBE": 0.35, "rev-vdW-DF2": 0.29, "HSE06": 0.3}}, "other_structures": {"others_that_r²SCAN+rVV10_relaxed_to_within_0.01_to_0.2_eV_a_cell": 4, "some_with_other_sites_or_bonds (which needn't be the next lowest)": [{"r²SCAN+rVV10_energy_above_this_one_eV_a_cell": 0.23, "added_atoms": "4 H bonded to 1 O; 2 Cl bonded to 1 H; 2 Cl bonded to 1 Si; 2 Cl held by hydrogen bonds alone; 2 H bonded to 1 Cl. Broken bonds of the surface's own: 0."}, {"r²SCAN+rVV10_energy_above_this_one_eV_a_cell": 0.6, "added_atoms": "3 Cl bonded to 1 H; 3 H bonded to 1 Cl; 3 H bonded to 1 O; 2 Cl bonded to 1 Si; 1 Cl held by hydrogen bonds alone. Broken bonds of the surface's own: 1."}]}, "structure": {"about": "Relaxed in r²SCAN+rVV10, in Cartesian Å, and without its 65 deepest atoms.", "cell": [[11.121, 0.0, 0.0], [0.937, 11.766, 0.0], [0.0, 0.0, 29.0]], "added": ["H 2.50 3.70 13.35", "Cl 3.32 4.72 13.32", "Cl 1.10 2.17 13.19", "Cl 3.88 8.15 12.83", "Cl 10.47 10.44 12.79", "Cl 7.76 5.76 12.77", "Cl 5.12 1.06 12.74", "H 1.61 1.93 11.96", "H 8.36 4.95 11.92", "H 11.01 9.62 11.91", "H 4.35 7.33 11.90", "H 5.73 0.25 11.89"], "others": ["H 9.90 0.93 11.80", "H 8.14 7.98 11.79", "H 1.95 5.85 11.79", "H 3.96 10.31 11.79", "H 5.45 3.35 11.78", "O 1.40 6.09 11.02", "O 8.25 8.48 10.97", "O 9.93 1.42 10.97", "O 5.67 3.80 10.96", "O 4.02 10.81 10.96", "H 7.76 10.15 10.84", "H 9.41 3.08 10.84", "H 0.91 7.77 10.83", "H 5.17 5.44 10.82", "H 2.63 0.63 10.76", "O 9.14 4.01 10.67", "O 7.46 11.07 10.65", "O 11.74 8.69 10.64", "O 4.87 6.36 10.63", "O 2.28 1.55 10.60", "O 2.61 4.01 9.87", "O 9.50 6.41 9.82", "O 6.90 1.70 9.81", "O 0.97 11.10 9.81", "O 5.25 8.75 9.78", "Si 1.59 5.24 9.65", "Si 8.44 7.61 9.62", "Si 5.84 2.90 9.61", "Si 10.10 0.53 9.61", "Si 4.18 9.94 9.59", "Si 9.71 4.86 9.41", "Si 7.11 0.15 9.40", "Si 2.85 2.49 9.40", "Si 1.19 9.55 9.39", "Si 5.46 7.20 9.37", "O 11.29 4.63 9.16", "O 4.43 2.25 9.15", "O 9.62 11.66 9.14", "O 2.77 9.29 9.14", "O 7.04 6.95 9.13", "O 2.13 6.26 8.52", "O 8.97 8.65 8.51", "O 10.63 1.58 8.50", "O 6.37 3.94 8.50", "O 4.70 11.00 8.49", "O 8.93 4.53 8.04", "O 7.26 11.59 8.03", "O 2.06 2.20 8.02", "O 11.53 9.23 8.02", "O 4.68 6.88 8.00", "Si 7.55 4.00 7.40", "Si 10.14 8.70 7.39", "Si 5.88 11.06 7.39", "Si 0.68 1.64 7.39", "Si 3.28 6.34 7.39"]}, "beyond_DFT": {"method": "The RPA is exact exchange and the random-phase approximation's correlation on PBEsol's orbitals, in our DFT code, as single points without spin on the r²SCAN+rVV10 structures, and rSE adds renormalised single excitations. The slabs have one shifted k-point, or 2×2 where that needed a large correction, and 10 Å or more of vacuum, and the response a cutoff of 200 eV, with our DFT code's own corrections for the mesh and that cutoff. A 2×2 mesh moved three such energies by at most 2%, and six with large corrections by 1 to 22% (about 0.02 eV at most). 400 eV moved three on Si(100) by about 1%. These values haven't been checked against measurements.", "k_mesh": "1×1", "reaction": "HCl(g) → HCl(surface, split or whole)", "mean_from_the_starting_surface_eV": {"RPA": -0.28, "RPA+rSE": -0.37}}, "run_times": ["r²SCAN+rVV10 relaxation of the starting surface in our DFT code, with other functionals' single points (120 atoms): 678 s on 16 vCPUs (Intel Xeon).", "r²SCAN+rVV10 relaxations of a gas in our DFT code, with other functionals' single points, 2 runs (2 to 3 atoms): 291 to 800 s each on 8 vCPUs (AMD EPYC).", "r²SCAN+rVV10 relaxations with the treatment undone, in our DFT code (120 atoms): 197 s on 16 vCPUs (Intel Xeon 6975P-C).", "HSE06 single points in our DFT code, from r²SCAN+rVV10's states, 2 runs (120 to 132 atoms): 42 to 52 s each on one H100.", "basin hopping on the learned potentials PET-MAD-XS and PET-MAD-S (1.6), 2 runs (132 atoms): 2,427 to 4,327 s each on 16 vCPUs (AMD EPYC, Intel Xeon).", "r²SCAN+rVV10 relaxations of a coverage's candidates in our DFT code, with other functionals' single points (132 atoms): 4,491 s on 16 vCPUs (AMD EPYC 9755).", "relaxations with a learned potential, and not DFT (132 atoms): 3 s on one shared H100.", "r²SCAN+rVV10 relaxations of the surfaces that products leave behind, in our DFT code, with other functionals' single points (129 atoms): 1,746 s on 16 vCPUs (AMD EPYC 9755).", "the RPA on PBEsol's orbitals, in our DFT code, 3 runs (2 to 132 atoms): 12 to 56 s each on one H100."]}